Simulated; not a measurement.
{"formula": "AgPuSnCl6", "space_group": "P-31c", "property": "orbital make-up of the electronic states", "method": {"name": "r²SCAN+U (U = 1 eV on Pu), with Löwdin's projections of the states", "program": "dft", "known_error": "We haven't tested it with a U on an f shell, and without a U another choice of orbitals often changes a share by 10 to 60% of itself, and typically moves a centre by 0.1 eV, or by 0.3 for an early metal's d and 0.7 for a metal's p."}, "notes": ["The DFT code projects the states on free atoms' orbitals, made orthogonal by Löwdin's method, and our own script averages over energy, so counts and shares are approximate.", "A shell's centre is the mean energy of the middle 80% of its filled states, over all its element's atoms, and its marks are the means around their 10% and 90% points. Its count includes its share of the bonds, so a formally empty shell has one too.", "Energies are from the valence-band top, and states are counted down to −12 eV, or −17 for Pu 6d, Sn 5s, Sn 5p and Cl 3p. A shell may have gaps between its marks, so its centre is a mean and needn't be a level. Weight in a distant band can pull a mark far out, and the centre too.", "The U lowers the filled states of the shell that it acts on and raises the empty ones, so these figures depend on its size.", "In reality the 5f states of Pu are much changed by spin–orbit coupling and by correlation, which are left out, so their figures are only a rough guide.", "The shares of the highest filled and the lowest empty state are means over any states that are degenerate with them. Those within 0.3 eV can differ, since a flatter band nearby can outweigh that state.", "The rest of the states lies in shells that aren't named, such as most elements' outer s, or in no orbital, as between the atoms. Most metals' empty p shells aren't projected on, so their neighbours' counts and shares take in part of that weight.", "The d shell of Pu is wide enough to take in part of the neighbours' states, so its weight in the filled states can be too high.", "These states are calculated without spin–orbit coupling, which would split Sn 5p.", "The remaining notes are on the crystal's structure and ground state.", "r²SCAN+U can choose the wrong magnetic order, or give one to a crystal that really has none."], "caution": "The crystal's structure or ground state is in some doubt; see the notes after the results.", "structure": {"cell": {"a": 6.873, "c": 12.689}, "sites": [["Ag", "2c", "1/3", "2/3", 0.25], ["Pu", "2d", "2/3", "1/3", 0.25], ["Sn", "2b", 0, 0, 0], ["Cl", "12i", 0.0011, 0.3422, 0.6272]], "relaxed_in": "r²SCAN+U (U = 1 eV on Pu)", "starting_structure": "a calculated one from the Alexandria database"}, "values": {"filled_shells": {"Ag 4d": {"electrons_per_atom": 9.9, "centre_eV": -2.08, "lower_mark_eV": -3.7, "upper_mark_eV": -0.8}, "Pu 6d": {"electrons_per_atom": 1.8, "centre_eV": null, "lower_mark_eV": null, "upper_mark_eV": -2.3}, "Pu 5f": {"electrons_per_atom": 5.2, "centre_eV": -0.71, "lower_mark_eV": -2.3, "upper_mark_eV": -0.2}, "Sn 5s": {"electrons_per_atom": 1.9, "centre_eV": -4.97, "lower_mark_eV": -7.2, "upper_mark_eV": -0.6}, "Sn 5p": {"electrons_per_atom": 1.2, "centre_eV": null, "lower_mark_eV": null, "upper_mark_eV": -2.2}, "Cl 3p": {"electrons_per_atom": 5.4, "centre_eV": -2.98, "lower_mark_eV": -4.2, "upper_mark_eV": -1.4}}, "shares_within_0.3_eV_of_the_valence_band_top_percent": {"Pu 5f": 73, "Cl 3p": 15, "Ag 4d": 6, "Sn 5s": 4, "the rest": 1}, "shares_within_0.3_eV_of_the_conduction_band_bottom_percent": {"Pu 5f": 91, "Cl 3p": 5, "Sn 5p": 1, "the rest": 2}, "shares_of_the_highest_filled_state_percent": {"Cl 3p": 45, "Pu 5f": 23, "Ag 4d": 18, "Sn 5s": 12, "Pu 6d": 1, "the rest": 1}, "shares_of_the_lowest_empty_state_percent": {"Pu 5f": 91, "Cl 3p": 4, "Sn 5p": 3, "the rest": 2}, "other_spins_edge_below_the_valence_band_top_eV": 0.17, "other_spins_edge_above_the_conduction_band_bottom_eV": 1.35, "top_and_bottom_have_opposite_spins": false}, "ground_state": {"method": "r²SCAN+U", "program": "dft", "energy_above_hull_meV_per_atom": 41, "magnetic_order": "ferromagnetic", "kind_of_order_is_decided_in_this_method": false}, "notes_on_the_results": {"notes": ["Part of Pu 6d lies far down, among the s bands, which pull its lower mark down to −15.2 eV, and can pull its centre too, which comes out at −6.11 eV, so neither is given as a value.", "Part of Sn 5p lies far down, among the s bands, which pull its lower mark down to −15.0 eV, and can pull its centre too, which comes out at −5.26 eV, so neither is given as a value.", "The remaining notes are on the crystal's structure and ground state.", "The ground state's moments on plutonium are the spins alone, without the orbital moments that spin–orbit coupling brings. The real moments on plutonium, and their order, may be quite different, or they may vanish.", "The magnetic order is undecided, since the lowest states are too close to rank with confidence.", "The gap depends on the order: in r²SCAN+U and on the same k-points, another state, with opposed spins and no net moment, has a gap that is 0.12 eV wider.", "An order of the f orbitals strains the crystal by up to 0.5%, which is averaged out in the structure that is given.", "The electrons with a U may settle in several states, and this is the lowest that a search found in this cell."]}, "run_times": {"this_property": ["r²SCAN+U single point with density of states (18 atoms, 75 k-points, 500-point k-mesh for the density of states, spin-polarised): 3.6 min on 16 vCPUs (Intel Xeon)."]}}